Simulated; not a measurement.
{"material": "amorphous Ta₀.₆La₀.₄O₂.₁ on Si₃Ge", "family": "amorphous insulators on silicon, germanium and other cubic channels", "design": {"channel": "Si3Ge", "host": "Ta", "guest": "La", "share": 0.4, "nitrogen": 0}, "what": "one periodic stack of amorphous Ta₀.₆La₀.₄O₂.₁ and Si₃Ge(001), with two interfaces", "formula": "La14Ta20Ge24O87Si64", "method": "A stack is periodic, with two abrupt interfaces on Si₃Ge(001), and has no native oxide, interlayer, hydrogen or fixed charge. The insulator has just enough extra anions to take the electrons of the faces' cut bonds. The channel is an unstrained, ordered cell of eight atoms, and not a random alloy. The insulator was melted and quenched between the faces by the learned potential PET-MAD, with every mass set to 25 u, under restraints that keep the channel whole, its back bonds free of anions, the anions apart and the film unpolarised. Then r²SCAN relaxed it for up to about eight steps at one k-point, with the channel's inner planes held, and lined up the two sides by the potentials at their atoms. The insulator's edges are medians over 6 cells of the glass alone, which PET-MAD quenched and r²SCAN relaxed. They are from PBE0 with 1/ε∞ of exact exchange, in one snapshot of PET-MAD's zero-point and 300 K vibrations. The channel's edges are HSE06's at r²SCAN's lattice, with the valence edge raised as spin–orbit coupling raises r²SCAN's. The code is our DFT code, but for the channel's lattice and spin–orbit shift and the glass's ε∞, which are VASP's.", "check_against_measurements": {"summary": "This method failed its check, against internal photoemission from one group on 12 channels and photoemission from seven groups on silicon. Between channels, a change in the insulator's conduction edge over the channel's valence edge was 0.68 eV off (root mean square), where 0.5 was allowed and predicting no change gives 0.70. A change of insulator was 0.69 eV off for electrons, against 0.64, and 0.87 for holes, against 0.92. Without silica, both were about twice as far off as predicting no change. Against internal photoemission, the conduction edges of insulators other than silica lay 0.5 eV too low on silicon, on average, and 0.5 eV too high on germanium. Barriers for holes were 0.7 eV too high on average, and Al₂O₃'s and HfO₂'s on silicon 0.9 to 2.3 eV too high. Nine of the alloy channels weren't compared, SiGe among them. The channel's gap, which the barrier for electrons subtracts, is unchecked, as are the density, the permittivity and the bonds.", "properties": {}}, "caveats": ["The potential feels no long-range field, and it sets where the ions near the interface end up, and so the interface's dipole. Melting eight pairs again in r²SCAN moved their mean barriers by up to 0.7 eV, and the standard errors leave that out.", "A stack has a gap if r²SCAN gives it over 0.3 eV at its one k-point. The others are averaged in, and the mean is unsound if they are the majority.", "By our own rule, a cell is partly crystallised if its cations' strongest Bragg peak is over half a perfect crystal's. Glassy ones have 0.15 to 0.4 of it, and some lie between.", "The hybrid's gaps of these glasses can miss those of real films by about 2 eV either way. Silica's is 9.9 eV against a measured 8.9 (Afanas'ev and Stesmans, 2000)."], "against_photoemission": "This very pair wasn't compared. In the check's Ta₂O₅ on Si, the barrier for holes is 0.53 eV above one group's measured value. This design may miss by another amount.", "this_stack": {"electron_barrier_ev": 1.918, "hole_barrier_ev": 3.032, "r2scan_gap_at_one_k_point_ev": 1.159}, "mean_of_all_stacks": {"electron_barrier_ev": 1.637, "hole_barrier_ev": 3.313, "percent_with_a_gap": 100.0}, "partly_crystallised": false, "strongest_bragg_peak_of_the_cations": 0.333, "mean_atom_of_the_channel_faces": {"bonds_to_insulator_anions": 2.0, "bonds_to_insulator_cations": 0.0, "bonds_along_the_face": 0.0, "share_with_under_four_bonds": 0.0}, "largest_force_left_ev_angstrom": 0.035, "quench_ps": 14.1, "structure_from_learned_potential": {"lattice_angstrom": [[10.99, 0.0, 0.0], [0.0, 10.99, 0.0], [0.0, 0.0, 31.785]], "sites_fractional": [["Si", 0.9815, 0.9881, 0.4355], ["Si", 0.2746, 0.2755, 0.4279], ["Si", 0.0191, 0.5336, 0.4337], ["Si", 0.2327, 0.7292, 0.4357], ["Si", 0.5133, 0.0185, 0.4364], ["Si", 0.7271, 0.2162, 0.4349], ["Si", 0.4742, 0.4806, 0.4283], ["Si", 0.7882, 0.7713, 0.4369], ["Ge", 0.1169, 0.3775, 0.3914], ["Si", 0.3819, 0.1266, 0.3895], ["Ge", 0.1246, 0.8751, 0.3932], ["Si", 0.3717, 0.6293, 0.3892], ["Ge", 0.6287, 0.3708, 0.3922], ["Si", 0.8734, 0.122, 0.3905], ["Ge", 0.6246, 0.8688, 0.3959], ["Si", 0.8836, 0.6367, 0.3888], ["Si", 0.9962, 0.2487, 0.3473], ["Ge", 0.2511, 0.0009, 0.3475], ["Si", 0.0049, 0.7553, 0.3451], ["Ge", 0.2477, 0.5008, 0.3457], ["Si", 0.5028, 0.2507, 0.3457], ["Ge", 0.7468, 0.9959, 0.3472], ["Si", 0.5015, 0.7508, 0.3477], ["Ge", 0.754, 0.5032, 0.3478], ["Si", 0.1236, 0.1264, 0.3025], ["Si", 0.3764, 0.3736, 0.3025], ["Si", 0.1236, 0.6264, 0.3025], ["Si", 0.3764, 0.8736, 0.3025], ["Si", 0.6236, 0.1264, 0.3025], ["Si", 0.8764, 0.3736, 0.3025], ["Si", 0.6236, 0.6264, 0.3025], ["Si", 0.8764, 0.8736, 0.3025], ["Si", 0.9986, 0.0014, 0.2603], ["Si", 0.2514, 0.2486, 0.2603], ["Si", 0.9986, 0.5014, 0.2603], ["Si", 0.2514, 0.7486, 0.2603], ["Si", 0.4986, 0.0014, 0.2603], ["Si", 0.7514, 0.2486, 0.2603], ["Si", 0.4986, 0.5014, 0.2603], ["Si", 0.7514, 0.7486, 0.2603], ["Ge", 0.1236, 0.3736, 0.2171], ["Si", 0.3764, 0.1264, 0.2171], ["Ge", 0.1236, 0.8736, 0.2171], ["Si", 0.3764, 0.6264, 0.2171], ["Ge", 0.6236, 0.3736, 0.2171], ["Si", 0.8764, 0.1264, 0.2171], ["Ge", 0.6236, 0.8736, 0.2171], ["Si", 0.8764, 0.6264, 0.2171], ["Si", 0.9986, 0.2486, 0.1729], ["Ge", 0.2514, 0.0014, 0.1729], ["Si", 0.9986, 0.7486, 0.1729], ["Ge", 0.2514, 0.5014, 0.1729], ["Si", 0.4986, 0.2486, 0.1729], ["Ge", 0.7514, 0.0014, 0.1729], ["Si", 0.4986, 0.7486, 0.1729], ["Ge", 0.7514, 0.5014, 0.1729], ["Si", 0.1236, 0.1264, 0.1297], ["Si", 0.3764, 0.3736, 0.1297], ["Si", 0.1236, 0.6264, 0.1297], ["Si", 0.3764, 0.8736, 0.1297], ["Si", 0.6236, 0.1264, 0.1297], ["Si", 0.8764, 0.3736, 0.1297], ["Si", 0.6236, 0.6264, 0.1297], ["Si", 0.8764, 0.8736, 0.1297], ["Si", 0.996, 0.0034, 0.0849], ["Si", 0.2507, 0.2505, 0.0865], ["Si", 0.9983, 0.5013, 0.0888], ["Si", 0.2489, 0.7494, 0.0868], ["Si", 0.5017, 0.9988, 0.0883], ["Si", 0.7595, 0.243, 0.0859], ["Si", 0.4982, 0.5016, 0.0864], ["Si", 0.7501, 0.7497, 0.086], ["Ge", 0.1174, 0.375, 0.0443], ["Si", 0.3853, 0.1292, 0.0464], ["Ge", 0.1149, 0.8693, 0.043], ["Si", 0.3767, 0.6301, 0.0429], ["Ge", 0.6278, 0.3706, 0.0468], ["Si", 0.8848, 0.1273, 0.0359], ["Ge", 0.6142, 0.8664, 0.0422], ["Si", 0.8797, 0.6252, 0.045], ["Si", 0.9916, 0.2808, 0.9927], ["Ge", 0.2744, 0.9815, 0.007], ["Si", 0.0058, 0.7296, 0.9979], ["Ge", 0.2239, 0.5263, 0.0017], ["Si", 0.5185, 0.2403, 0.0024], ["Ge", 0.7174, 0.0158, 0.9973], ["Si", 0.4744, 0.7618, 0.995], ["Ge", 0.7667, 0.4843, 0.002], ["O", 0.8797, 0.8848, 0.4496], ["O", 0.7139, 0.4264, 0.6484], ["O", 0.9537, 0.0808, 0.8253], ["O", 0.4529, 0.9735, 0.5664], ["O", 0.8675, 0.3604, 0.9837], ["O", 0.7369, 0.6573, 0.7843], ["La", 0.6098, 0.0878, 0.6078], ["O", 0.1934, 0.5461, 0.8709], ["O", 0.0849, 0.2997, 0.8615], ["O", 0.4585, 0.3288, 0.969], ["La", 0.6305, 0.2541, 0.8107], ["O", 0.8375, 0.6566, 0.6977], ["Ta", 0.1411, 0.4106, 0.9051], ["O", 0.1749, 0.9389, 0.6497], ["O", 0.9798, 0.5586, 0.7597], ["Ta", 0.2573, 0.2453, 0.8338], ["La", 0.9884, 0.2998, 0.7879], ["O", 0.6201, 0.1195, 0.4479], ["La", 0.4611, 0.4555, 0.915], ["Ta", 0.0961, 0.3682, 0.6608], ["Ta", 0.5246, 0.5759, 0.5304], ["O", 0.151, 0.5173, 0.6903], ["O", 0.295, 0.7035, 0.6484], ["O", 0.0368, 0.0598, 0.4758], ["O", 0.7278, 0.5296, 0.9508], ["O", 0.9432, 0.5039, 0.4776], ["O", 0.2906, 0.7822, 0.4781], ["O", 0.7284, 0.1047, 0.6672], ["O", 0.6038, 0.2586, 0.8951], ["Ta", 0.3334, 0.3616, 0.6026], ["O", 0.8874, 0.6377, 0.854], ["O", 0.3048, 0.7088, 0.7275], ["O", 0.3733, 0.3792, 0.4423], ["O", 0.6977, 0.9569, 0.9441], ["O", 0.0814, 0.3022, 0.7137], ["O", 0.1699, 0.1618, 0.7853], ["Ta", 0.6112, 0.5866, 0.8256], ["La", 0.6884, 0.8923, 0.801], ["La", 0.2587, 0.5889, 0.7963], ["O", 0.4445, 0.2282, 0.6047], ["O", 0.0665, 0.2809, 0.9491], ["O", 0.5381, 0.6327, 0.6913], ["La", 0.298, 0.2831, 0.7348], ["O", 0.3768, 0.8692, 0.9842], ["O", 0.2338, 0.0495, 0.9587], ["O", 0.6309, 0.747, 0.8525], ["O", 0.0, 0.5002, 0.9151], ["O", 0.6434, 0.0485, 0.8522], ["Ta", 0.148, 0.146, 0.5174], ["Ta", 0.8454, 0.3934, 0.6168], ["O", 0.2578, 0.4728, 0.9502], ["La", 0.6943, 0.5163, 0.7194], ["O", 0.121, 0.6453, 0.982], ["Ta", 0.825, 0.1868, 0.5353], ["O", 0.2397, 0.2664, 0.6499], ["O", 0.221, 0.2274, 0.4727], ["La", 0.1398, 0.6569, 0.5894], ["O", 0.6847, 0.5633, 0.5463], ["La", 0.2918, 0.0543, 0.6083], ["O", 0.2688, 0.7973, 0.5646], ["O", 0.4063, 0.2572, 0.8071], ["Ta", 0.37, 0.8754, 0.5257], ["O", 0.6113, 0.454, 0.7848], ["O", 0.9578, 0.4994, 0.6497], ["La", 0.7268, 0.7364, 0.9185], ["Ta", 0.9216, 0.6826, 0.7994], ["Ta", 0.6183, 0.0918, 0.9075], ["O", 0.5229, 0.5323, 0.4743], ["Ta", 0.2008, 0.8082, 0.685], ["O", 0.2022, 0.3874, 0.7958], ["O", 0.5314, 0.6963, 0.9547], ["O", 0.8197, 0.3258, 0.8304], ["O", 0.8222, 0.1403, 0.9085], ["O", 0.2307, 0.2338, 0.561], ["O", 0.0714, 0.7724, 0.7265], ["O", 0.8875, 0.4636, 0.5637], ["O", 0.1744, 0.4457, 0.6041], ["O", 0.933, 0.7688, 0.956], ["O", 0.9613, 0.6932, 0.5434], ["La", 0.0747, 0.7156, 0.8942], ["O", 0.6129, 0.1422, 0.9789], ["O", 0.3747, 0.479, 0.736], ["O", 0.9592, 0.2752, 0.6364], ["O", 0.6498, 0.4991, 0.8734], ["O", 0.2703, 0.8258, 0.8955], ["O", 0.8531, 0.8841, 0.875], ["O", 0.0854, 0.7349, 0.8163], ["O", 0.0607, 0.7262, 0.6519], ["O", 0.992, 0.1798, 0.5454], ["O", 0.23, 0.0054, 0.5305], ["O", 0.2653, 0.0797, 0.8556], ["O", 0.0829, 0.9784, 0.8985], ["O", 0.4131, 0.4761, 0.5596], ["Ta", 0.9297, 0.0302, 0.8801], ["Ta", 0.7968, 0.144, 0.7193], ["O", 0.3084, 0.3296, 0.8849], ["O", 0.7853, 0.2533, 0.4816], ["O", 0.4578, 0.1422, 0.7304], ["O", 0.769, 0.6905, 0.4798], ["O", 0.1311, 0.6238, 0.4482], ["Ta", 0.4381, 0.9834, 0.716], ["La", 0.8239, 0.3735, 0.9006], ["La", 0.0759, 0.9637, 0.7763], ["O", 0.9485, 0.0839, 0.7328], ["O", 0.4911, 0.7378, 0.5315], ["O", 0.8903, 0.8458, 0.7843], ["O", 0.7522, 0.2647, 0.5813], ["O", 0.392, 0.459, 0.6464], ["O", 0.7018, 0.0906, 0.7637], ["Ta", 0.9992, 0.6264, 0.6983], ["O", 0.4614, 0.9875, 0.6575], ["O", 0.4431, 0.588, 0.8314], ["O", 0.2698, 0.9444, 0.7251], ["O", 0.5392, 0.8888, 0.7478], ["Ta", 0.3802, 0.589, 0.6904], ["Ta", 0.8561, 0.5885, 0.5208], ["Ta", 0.2803, 0.9876, 0.9053], ["O", 0.8024, 0.3081, 0.7334], ["O", 0.4556, 0.0315, 0.9108], ["O", 0.7502, 0.0459, 0.5452], ["O", 0.4505, 0.9685, 0.4785]]}, "structure_after_r2scan": {"lattice_angstrom": [[10.99, 0.0, 0.0], [0.0, 10.99, 0.0], [0.0, 0.0, 31.785]], "sites_fractional": [["Si", 0.9812, 0.9878, 0.4337], ["Si", 0.2738, 0.2765, 0.427], ["Si", 0.0193, 0.5334, 0.4318], ["Si", 0.2325, 0.7275, 0.434], ["Si", 0.5127, 0.0174, 0.4352], ["Si", 0.7253, 0.2154, 0.4342], ["Si", 0.4742, 0.4797, 0.4269], ["Si", 0.7899, 0.7713, 0.4353], ["Ge", 0.1153, 0.3757, 0.3909], ["Si", 0.3805, 0.1265, 0.3895], ["Ge", 0.1251, 0.875, 0.3927], ["Si", 0.3729, 0.6293, 0.3886], ["Ge", 0.6291, 0.3706, 0.3919], ["Si", 0.8728, 0.1229, 0.3902], ["Ge", 0.6238, 0.8673, 0.396], ["Si", 0.8839, 0.6367, 0.3877], ["Si", 0.9954, 0.2479, 0.3464], ["Ge", 0.2514, 0.0012, 0.3468], ["Si", 0.0055, 0.7556, 0.3445], ["Ge", 0.2476, 0.5004, 0.3454], ["Si", 0.5022, 0.25, 0.3454], ["Ge", 0.7465, 0.9955, 0.3469], ["Si", 0.5016, 0.7506, 0.3469], ["Ge", 0.754, 0.503, 0.3471], ["Si", 0.1236, 0.1264, 0.3025], ["Si", 0.3764, 0.3736, 0.3025], ["Si", 0.1236, 0.6264, 0.3025], ["Si", 0.3764, 0.8736, 0.3025], ["Si", 0.6236, 0.1264, 0.3025], ["Si", 0.8764, 0.3736, 0.3025], ["Si", 0.6236, 0.6264, 0.3025], ["Si", 0.8764, 0.8736, 0.3025], ["Si", 0.9986, 0.0014, 0.2603], ["Si", 0.2514, 0.2486, 0.2603], ["Si", 0.9986, 0.5014, 0.2603], ["Si", 0.2514, 0.7486, 0.2603], ["Si", 0.4986, 0.0014, 0.2603], ["Si", 0.7514, 0.2486, 0.2603], ["Si", 0.4986, 0.5014, 0.2603], ["Si", 0.7514, 0.7486, 0.2603], ["Ge", 0.1236, 0.3736, 0.2171], ["Si", 0.3764, 0.1264, 0.2171], ["Ge", 0.1236, 0.8736, 0.2171], ["Si", 0.3764, 0.6264, 0.2171], ["Ge", 0.6236, 0.3736, 0.2171], ["Si", 0.8764, 0.1264, 0.2171], ["Ge", 0.6236, 0.8736, 0.2171], ["Si", 0.8764, 0.6264, 0.2171], ["Si", 0.9986, 0.2486, 0.1729], ["Ge", 0.2514, 0.0014, 0.1729], ["Si", 0.9986, 0.7486, 0.1729], ["Ge", 0.2514, 0.5014, 0.1729], ["Si", 0.4986, 0.2486, 0.1729], ["Ge", 0.7514, 0.0014, 0.1729], ["Si", 0.4986, 0.7486, 0.1729], ["Ge", 0.7514, 0.5014, 0.1729], ["Si", 0.1236, 0.1264, 0.1297], ["Si", 0.3764, 0.3736, 0.1297], ["Si", 0.1236, 0.6264, 0.1297], ["Si", 0.3764, 0.8736, 0.1297], ["Si", 0.6236, 0.1264, 0.1297], ["Si", 0.8764, 0.3736, 0.1297], ["Si", 0.6236, 0.6264, 0.1297], ["Si", 0.8764, 0.8736, 0.1297], ["Si", 0.9962, 0.0027, 0.0849], ["Si", 0.2499, 0.2508, 0.0867], ["Si", 0.9983, 0.5005, 0.0884], ["Si", 0.2479, 0.7491, 0.0866], ["Si", 0.5017, 0.9983, 0.0887], ["Si", 0.759, 0.2441, 0.0859], ["Si", 0.4977, 0.5017, 0.0868], ["Si", 0.7498, 0.7497, 0.0862], ["Ge", 0.1182, 0.3747, 0.0436], ["Si", 0.3827, 0.1268, 0.0471], ["Ge", 0.1129, 0.868, 0.0424], ["Si", 0.376, 0.6287, 0.0428], ["Ge", 0.6259, 0.3709, 0.047], ["Si", 0.8843, 0.1276, 0.0356], ["Ge", 0.6146, 0.867, 0.0423], ["Si", 0.8764, 0.6233, 0.0447], ["Si", 0.9893, 0.2817, 0.9929], ["Ge", 0.2732, 0.9802, 0.0078], ["Si", 0.0035, 0.7265, 0.9979], ["Ge", 0.2231, 0.5266, 0.0013], ["Si", 0.516, 0.2374, 0.0041], ["Ge", 0.7165, 0.017, 0.9978], ["Si", 0.4737, 0.7633, 0.996], ["Ge", 0.7634, 0.4822, 0.0014], ["O", 0.8795, 0.8854, 0.4484], ["O", 0.7142, 0.4293, 0.6467], ["O", 0.9519, 0.077, 0.826], ["O", 0.4552, 0.968, 0.5646], ["O", 0.8649, 0.36, 0.9834], ["O", 0.7374, 0.6543, 0.7837], ["La", 0.6116, 0.0791, 0.6071], ["O", 0.1878, 0.5442, 0.8697], ["O", 0.084, 0.2965, 0.862], ["O", 0.4521, 0.3232, 0.9706], ["La", 0.6273, 0.2525, 0.8106], ["O", 0.837, 0.6542, 0.6958], ["Ta", 0.1391, 0.4094, 0.9051], ["O", 0.178, 0.9451, 0.6519], ["O", 0.9829, 0.5621, 0.7579], ["Ta", 0.2552, 0.243, 0.8341], ["La", 0.9859, 0.2914, 0.7869], ["O", 0.6189, 0.1181, 0.4471], ["La", 0.4651, 0.4481, 0.9169], ["Ta", 0.0955, 0.3653, 0.6588], ["Ta", 0.5251, 0.5691, 0.5293], ["O", 0.1503, 0.5186, 0.6871], ["O", 0.295, 0.704, 0.6479], ["O", 0.0382, 0.0589, 0.4738], ["O", 0.7178, 0.5221, 0.9499], ["O", 0.9446, 0.5016, 0.4758], ["O", 0.2881, 0.7802, 0.477], ["O", 0.7262, 0.0964, 0.6677], ["O", 0.6007, 0.2589, 0.8965], ["Ta", 0.3352, 0.3554, 0.6011], ["O", 0.8884, 0.6363, 0.853], ["O", 0.2984, 0.7029, 0.7271], ["O", 0.3713, 0.3811, 0.4412], ["O", 0.6963, 0.9576, 0.9446], ["O", 0.0802, 0.3047, 0.7125], ["O", 0.1687, 0.1558, 0.7851], ["Ta", 0.6076, 0.5852, 0.8236], ["La", 0.6875, 0.8924, 0.8016], ["La", 0.2509, 0.5834, 0.7945], ["O", 0.4439, 0.2199, 0.6041], ["O", 0.0635, 0.2811, 0.949], ["O", 0.5314, 0.6254, 0.6921], ["La", 0.2935, 0.2725, 0.7343], ["O", 0.3746, 0.8687, 0.9844], ["O", 0.2301, 0.0492, 0.9597], ["O", 0.6303, 0.7439, 0.8522], ["O", 0.9983, 0.4989, 0.9154], ["O", 0.6385, 0.0478, 0.8529], ["Ta", 0.1473, 0.1458, 0.5159], ["Ta", 0.8442, 0.3923, 0.615], ["O", 0.2568, 0.4721, 0.9497], ["La", 0.6932, 0.5133, 0.718], ["O", 0.1198, 0.6444, 0.9817], ["Ta", 0.824, 0.1846, 0.5344], ["O", 0.2381, 0.2626, 0.649], ["O", 0.2199, 0.2321, 0.4723], ["La", 0.1391, 0.6539, 0.5889], ["O", 0.6862, 0.5628, 0.5444], ["La", 0.2916, 0.0473, 0.6056], ["O", 0.2616, 0.8048, 0.5645], ["O", 0.4033, 0.2536, 0.8066], ["Ta", 0.369, 0.8714, 0.5243], ["O", 0.6096, 0.4518, 0.7831], ["O", 0.959, 0.4998, 0.6471], ["La", 0.723, 0.7347, 0.918], ["Ta", 0.9203, 0.6825, 0.7983], ["Ta", 0.6138, 0.0912, 0.9083], ["O", 0.5251, 0.5305, 0.4726], ["Ta", 0.2007, 0.8084, 0.6846], ["O", 0.1964, 0.3805, 0.7954], ["O", 0.5329, 0.7001, 0.9555], ["O", 0.8176, 0.3209, 0.83], ["O", 0.8202, 0.1416, 0.9087], ["O", 0.2305, 0.2303, 0.5606], ["O", 0.0681, 0.7752, 0.7247], ["O", 0.8876, 0.4579, 0.5612], ["O", 0.1763, 0.442, 0.6025], ["O", 0.93, 0.7643, 0.9558], ["O", 0.9613, 0.6885, 0.5431], ["La", 0.0721, 0.7135, 0.8937], ["O", 0.6122, 0.1425, 0.9798], ["O", 0.365, 0.4703, 0.7346], ["O", 0.957, 0.2745, 0.6355], ["O", 0.6427, 0.4948, 0.8712], ["O", 0.2677, 0.8248, 0.8971], ["O", 0.8485, 0.8837, 0.8749], ["O", 0.0841, 0.7389, 0.8151], ["O", 0.0603, 0.7295, 0.6506], ["O", 0.9911, 0.1746, 0.5444], ["O", 0.2334, 0.0066, 0.5275], ["O", 0.2619, 0.0781, 0.8563], ["O", 0.0792, 0.9769, 0.8998], ["O", 0.4175, 0.4644, 0.5583], ["Ta", 0.9265, 0.0293, 0.8808], ["Ta", 0.7939, 0.1414, 0.7193], ["O", 0.3078, 0.3303, 0.8841], ["O", 0.7817, 0.2536, 0.481], ["O", 0.4591, 0.138, 0.7292], ["O", 0.7709, 0.6906, 0.4783], ["O", 0.1319, 0.6215, 0.4467], ["Ta", 0.4422, 0.9788, 0.7147], ["La", 0.8223, 0.371, 0.9001], ["La", 0.0752, 0.9594, 0.7766], ["O", 0.9469, 0.0879, 0.7345], ["O", 0.4804, 0.7285, 0.5316], ["O", 0.8874, 0.8452, 0.7833], ["O", 0.7522, 0.2611, 0.581], ["O", 0.3906, 0.4548, 0.645], ["O", 0.701, 0.0902, 0.7646], ["Ta", 0.9986, 0.6263, 0.6962], ["O", 0.462, 0.9814, 0.656], ["O", 0.4402, 0.5948, 0.8258], ["O", 0.2756, 0.9389, 0.7258], ["O", 0.5449, 0.8854, 0.7465], ["Ta", 0.3734, 0.5823, 0.6896], ["Ta", 0.8566, 0.5858, 0.5191], ["Ta", 0.275, 0.9866, 0.9064], ["O", 0.7965, 0.3064, 0.732], ["O", 0.4516, 0.0336, 0.9119], ["O", 0.7497, 0.044, 0.5443], ["O", 0.451, 0.9638, 0.4771]]}, "definitions": "The barrier for holes is the channel's valence edge less the insulator's, and that for electrons is the insulator's conduction edge less the channel's. By our own rule, the glass's valence edge passes over one filled level for every 20 anions, which in oxides usually puts it 0.2 to 0.7 eV under the highest, and with nitrogen can put it further. Its conduction edge passes over up to as many empty levels that are spread over fewer than ten atoms.", "run_times": ["r²SCAN and HSE06 on the channel's crystal in our DFT code (8 atoms): 120 s on 16 vCPUs (Intel Xeon).", "melt, quench and vibrations of the glass with PET-MAD, 6 runs (93 atoms): 1,301 to 1,402 s each on 4 vCPUs (AMD EPYC).", "r²SCAN relaxation of the glass in our DFT code, 6 runs (93 atoms): 274 to 782 s each on 16 vCPUs (AMD EPYC, Intel Xeon).", "levels of the glass in our DFT code, once with HSE06 and twice with dielectric-dependent PBE0, 6 runs (93 atoms): 253 to 1,895 s each on 16 vCPUs (AMD EPYC, Intel Xeon).", "melt and quench of the insulator on the channel with PET-MAD, 10 runs (209 atoms): 513 to 1,065 s each on 16 vCPUs (AMD EPYC, Intel Xeon).", "r²SCAN relaxation of the stack in our DFT code, 10 runs (209 atoms): 185 to 395 s each on 16 vCPUs (AMD EPYC, Intel Xeon)."]}